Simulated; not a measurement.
{"formula": "B13C2", "space_group": "R-3m", "property": "surface energy and work function", "of": {"face": "(1 0 -1 1)", "terminations": ["B, with C at 0.54 Å beneath it as cut", "C, with 2 B at 0.27 Å beneath it as cut"]}, "method": {"name": "r²SCAN on a slab", "program": "dft", "known_error": "In our r²SCAN tests, work functions were 0.2 eV too low on average and up to 0.7 (37 faces of 16 crystals), and five elements' mean surface energies within 21% of measurement; compounds' are untested."}, "notes": ["The surface stress is rough: in our test on one face of a metal, it went from 0.8 to 1.9 N/m with the mesh and the thickness.", "The cut breaks 12.2 B–C (1.44 to 1.60 Å) and 4.1 B–B (1.76 Å) bonds per nm², for the two new faces together.", "The slab's two sides differ, so its energy and stress are their means, and any pair of numbers is in the order of the terminations.", "The slab is bare and stoichiometric. A learned potential (PET-OMat) chose its cut and starting positions, from which r²SCAN relaxed it, with its middle held. A reconstruction may have been missed, and no other thickness was tried."], "structure": {"cell": {"a": 5.646, "c": 12.092}, "sites": [["B", "3a", 0, 0, 0], ["B", "18h", 0.1054, 0.8946, 0.3869], ["B", "18h", 0.1616, 0.8384, 0.1418], ["C", "6c", 0, 0, 0.1189]], "relaxed_in": "r²SCAN", "starting_structure": "a calculated one from the Materials Project", "slab": {"atoms": 45, "thickness_A": 13.6, "surface_cell": {"a": 5.18, "b": 5.18, "gamma": 114.0}}}, "values": {"mean_surface_energy_J_per_m2": 3.21, "work_function_eV": [5.08, 4.98], "mean_tensile_surface_stress_averaged_over_directions_N_per_m": -1.5, "outer_atoms_move_out_from_slab_middle_A": [{"B": -0.34}, {"C": -0.32}]}, "ground_state": {"method": "r²SCAN", "program": "dft", "energy_above_hull_meV_per_atom": 0, "magnetic_order": "none"}, "notes_on_the_results": {"notes": ["Another cut of this face gives 3.0 J/m²."]}, "run_times": {"this_property": ["The learned potential PET-OMat, screening and relaxations of candidate slabs, 3 runs (at most 112 atoms): from 1.9 min (1 face) to 6.1 min (12 faces) on 16 vCPUs (AMD EPYC), summing to 11 min.", "r²SCAN relaxation in a fixed cell, 5 runs (cell with vacuum): from 19 s (45 atoms, 49 k-points, 5 steps) to 6.6 min (90 atoms, 35 k-points, 16 steps) on 16 vCPUs (AMD EPYC), summing to 17 min.", "r²SCAN single point, 10 runs: from 5 s (45 atoms, 100 k-points, cell with vacuum) to 89 s (90 atoms, 70 k-points, cell with vacuum) on 16 vCPUs, summing to 6.2 min.", "Together these used 9.2 vCPU-hours.", "These runs were for 5 cuts of its faces together."]}}